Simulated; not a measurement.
{"material": "amorphous B₅₆Si₄₄ oxide", "family": "silicate glasses and oxynitrides", "design": {"base": "Si", "second": "B", "second_percent": 56, "third": null, "third_percent": 0, "fourth": null, "fourth_percent": 0, "nitrogen": 0}, "nominal_atomic_percent": {"B": 20.59, "O": 63.24, "Si": 16.18}, "method": "One cell of this glass, which learned potentials quenched from the melt and DFT then relaxed. One cell's values scatter about the glass's. Springs kept the hot anions from pairing. So fast a quench leaves more disorder than a real glass has, and the composition may really crystallise or unmix. VASP then calculated the cells in r²SCAN+rVV10 at one k-point, without spin. A learned potential proposes how the ions follow a strain or a field, and directions in which it slides are pinned. That can leave one cell's modulus a fifth too high. The moduli are Voigt's averages, an upper bound. Neighbours are counted within 1.32 times the cation's usual distance to its three nearest anions, and their means are over the cations. The mean bond length averages each kind of bond's median. The formation energy is from the elements' crystals and molecules, with no correction. The electrons' responses are plain r²SCAN's. The spectrum is of independent electrons on a finer mesh, with the empty bands raised by HSE06's shift. Tauc's line is fitted where α is 30,000 to 200,000 per cm, and no gap is given where it ends well below the cells' lowest transitions. The index is at 633 nm, from ε∞ in a finite field, with that spectrum's dispersion.", "check_against_measurements": {"summary": "Against measurements on dense films and bulk glasses of oxides and oxynitrides, this method's mean error, and its root-mean-square error in a change, were: density 1% low and 5% (45 cases); Young's modulus 18% low and 21% (29 cases); index 1% high and 3% (34 cases); dielectric constant κ 3% low and 37% (76 cases); Tauc gap 13% low and 23% (31 cases, and 1 with no value). Over amorphous materials of all sorts, they were 1% high and 2% for 50 bond lengths, and 1% high and 13% for 53 coordination numbers. No formation energy or thermal conductivity was compared.", "properties": {"density": {"bar": "met", "least_change_taken_as_resolved": "12%"}, "Young's modulus": {"bar": "missed, with an error in a change of 21% (23% among films), against a bar of 11% and 64% for predicting no change", "least_change_taken_as_resolved": "26%"}, "refractive index": {"bar": "missed, with an error in a change of 4.1% among films, against a bar of 3.5% and 19% for predicting no change", "least_change_taken_as_resolved": "7%"}, "dielectric constant κ": {"bar": "missed, with an error in a change of 37% (45% among films), against a bar of 15% and 90% for predicting no change", "least_change_taken_as_resolved": "57%"}, "Tauc gap": {"bar": "missed, with an error in a change of 23%, against a bar of 9% and 39% for predicting no change", "least_change_taken_as_resolved": "26%"}, "mean bond length": {"bar": "missed, with an error in a change of 2.7% among films, against a bar of 2% and 22% for predicting no change", "least_change_taken_as_resolved": "4%"}, "mean coordination number": {"bar": "missed, with an error in a change of 13% (15% among films), against a bar of 10% and 69% for predicting no change", "least_change_taken_as_resolved": "17%"}}}, "atoms_in_the_cell": {"B": 20, "O": 62, "Si": 16}, "density_g_per_cm3": 1.953, "youngs_modulus_gpa": 27.821, "mean_coordination": 3.444, "mean_bond_length_angstrom": 1.495, "formation_energy_ev_per_atom": -2.735, "static_dielectric_constant": 3.376, "refractive_index": 1.445, "tauc_gap_ev": 8.249, "bulk_modulus_gpa": 16.21, "shear_modulus_gpa": 11.459, "electronic_dielectric_constant": 2.067, "hse06_gap_between_levels_at_gamma_ev": 7.513, "failures": [], "structure_from_the_learned_potential": {"cubic_cell_side_angstrom": 11.204, "positions_angstrom": {"B": [[0.779, 0.253, 7.914], [10.668, 2.644, 4.213], [3.367, 1.389, 5.536], [7.357, 8.432, 3.422], [9.155, 6.732, 9.136], [9.953, 2.756, 1.733], [3.104, 8.171, 3.056], [7.989, 1.592, 7.565], [2.656, 8.809, 5.489], [0.915, 1.605, 6.052], [7.427, 0.628, 5.371], [4.294, 10.599, 6.366], [7.754, 5.655, 10.878], [4.061, 5.872, 6.024], [1.342, 8.888, 7.608], [4.528, 4.453, 8.022], [1.626, 1.907, 9.561], [10.612, 9.918, 2.459], [6.209, 9.817, 7.869], [1.557, 5.057, 5.683]], "O": [[9.606, 5.822, 3.238], [1.025, 10.202, 7.458], [0.907, 8.189, 8.685], [5.574, 4.132, 8.825], [2.866, 5.42, 5.555], [6.519, 10.402, 9.076], [6.818, 7.267, 3.849], [9.75, 10.865, 2.068], [2.574, 1.969, 10.547], [7.144, 4.074, 5.033], [1.07, 4.537, 6.853], [1.574, 5.665, 9.187], [6.807, 10.873, 4.653], [7.995, 6.216, 9.658], [7.644, 4.235, 2.497], [7.453, 0.593, 6.748], [7.334, 0.569, 2.08], [1.245, 0.659, 9.133], [10.906, 9.808, 3.812], [6.799, 4.679, 11.03], [1.056, 3.033, 9.029], [10.346, 6.469, 9.732], [7.108, 9.007, 7.223], [0.105, 1.101, 7.03], [5.682, 2.685, 3.264], [6.599, 9.302, 2.676], [4.348, 7.646, 2.911], [2.458, 8.241, 4.27], [2.46, 8.526, 1.911], [10.735, 7.43, 4.858], [5.344, 2.271, 10.801], [11.126, 9.09, 1.507], [8.319, 10.942, 10.997], [4.913, 0.205, 2.905], [4.079, 4.224, 11.125], [8.318, 2.816, 7.057], [4.686, 6.905, 5.389], [4.45, 0.74, 6.104], [9.114, 7.458, 7.978], [8.44, 6.081, 0.787], [4.784, 5.339, 7.037], [2.033, 8.263, 6.595], [10.535, 2.332, 2.895], [10.006, 4.067, 1.359], [5.325, 5.224, 3.465], [9.304, 1.903, 0.899], [8.647, 8.706, 3.714], [9.789, 3.471, 4.885], [0.512, 2.08, 4.858], [9.517, 9.332, 6.143], [8.15, 1.3, 8.878], [0.733, 5.165, 4.593], [4.961, 9.949, 7.339], [1.143, 7.363, 11.154], [0.683, 6.717, 2.473], [3.4, 9.95, 5.554], [3.387, 1.9, 4.283], [3.588, 2.169, 1.7], [3.299, 3.914, 8.219], [2.264, 1.513, 6.331], [8.046, 1.644, 4.718], [9.083, 10.021, 8.653]], "Si": [[6.444, 4.067, 3.554], [1.736, 4.317, 8.326], [9.942, 8.82, 4.676], [8.674, 0.445, 1.193], [8.71, 8.941, 7.494], [8.342, 3.071, 5.451], [8.005, 10.97, 9.432], [6.429, 10.864, 3.05], [0.696, 6.932, 9.674], [8.917, 5.091, 1.985], [11.068, 6.263, 3.789], [3.805, 2.6, 0.167], [4.397, 1.742, 3.027], [5.549, 3.875, 10.419], [5.277, 6.783, 3.894], [1.037, 7.917, 1.45]]}}, "structure_relaxed_by_dft": {"cubic_cell_side_angstrom": 11.212, "positions_angstrom": {"B": [[0.806, 0.159, 7.861], [10.647, 2.678, 4.208], [3.37, 1.393, 5.469], [7.392, 8.35, 3.424], [9.122, 6.757, 9.197], [9.911, 2.803, 1.703], [3.152, 8.135, 3.026], [8.028, 1.548, 7.596], [2.712, 8.819, 5.466], [0.909, 1.563, 6.005], [7.468, 0.582, 5.396], [4.332, 10.641, 6.339], [7.691, 5.777, 10.991], [3.923, 6.115, 6.137], [1.377, 8.799, 7.574], [4.315, 4.869, 8.213], [1.669, 1.838, 9.475], [10.66, 9.928, 2.466], [6.24, 9.831, 7.867], [1.594, 5.07, 5.642]], "O": [[9.647, 5.8, 3.257], [1.024, 10.104, 7.433], [0.924, 8.065, 8.617], [5.428, 4.668, 8.964], [2.892, 5.488, 5.487], [6.557, 10.383, 9.094], [6.852, 7.166, 3.81], [9.816, 10.888, 2.061], [2.611, 1.962, 10.46], [7.1, 3.995, 5.063], [1.111, 4.55, 6.814], [1.459, 5.553, 9.246], [6.841, 10.839, 4.671], [7.953, 6.304, 9.758], [7.664, 4.223, 2.547], [7.497, 0.543, 6.774], [7.37, 0.503, 2.106], [1.32, 0.575, 9.062], [10.916, 9.807, 3.828], [6.709, 4.83, 11.173], [1.06, 2.931, 8.913], [10.31, 6.515, 9.81], [7.127, 9.005, 7.219], [0.124, 0.994, 6.97], [5.71, 2.609, 3.227], [6.63, 9.242, 2.709], [4.373, 7.551, 2.897], [2.524, 8.258, 4.243], [2.512, 8.498, 1.88], [10.808, 7.419, 4.85], [5.345, 2.448, 10.637], [11.186, 9.096, 1.523], [8.35, 10.907, 11.028], [4.941, 0.126, 2.909], [3.98, 4.268, 0.021], [8.323, 2.782, 7.087], [4.785, 6.886, 5.411], [4.468, 0.771, 6.046], [9.098, 7.414, 7.994], [8.391, 6.185, 0.895], [4.241, 5.995, 7.454], [2.122, 8.222, 6.566], [10.504, 2.437, 2.878], [9.931, 4.107, 1.28], [5.306, 5.141, 3.479], [9.277, 1.906, 0.901], [8.68, 8.632, 3.733], [9.774, 3.487, 4.916], [0.469, 2.067, 4.836], [9.544, 9.285, 6.154], [8.226, 1.247, 8.901], [0.764, 5.134, 4.551], [5.007, 10.02, 7.323], [1.171, 7.376, 11.132], [0.703, 6.713, 2.445], [3.432, 9.971, 5.548], [3.378, 1.859, 4.193], [3.681, 2.044, 1.59], [3.301, 3.955, 8.237], [2.268, 1.515, 6.269], [8.091, 1.603, 4.748], [9.11, 9.962, 8.679]], "Si": [[6.439, 4.0, 3.564], [1.707, 4.276, 8.304], [9.977, 8.792, 4.684], [8.704, 0.429, 1.205], [8.726, 8.902, 7.5], [8.342, 3.043, 5.482], [8.049, 10.93, 9.46], [6.461, 10.805, 3.072], [0.669, 6.889, 9.685], [8.9, 5.12, 2.012], [11.114, 6.251, 3.771], [3.816, 2.609, 0.09], [4.425, 1.668, 2.967], [5.459, 4.101, 10.476], [5.302, 6.7, 3.893], [1.076, 7.915, 1.427]]}}, "run_times": ["melt and quench on the learned potential PET-MAD-S 1.6, 6 runs (98 to 103 atoms): 3,578 to 7,460 s each on 4 vCPUs (AMD EPYC, Intel Xeon).", "r²SCAN+rVV10 relaxation in VASP, 6 runs (98 to 103 atoms): 198 to 1,278 s each on 16 vCPUs (AMD EPYC, Intel Xeon).", "r²SCAN response to a field in VASP, 4 runs (98 to 103 atoms): 693 to 1,843 s each on 16 vCPUs (AMD EPYC, Intel Xeon).", "r²SCAN+rVV10 force constants in VASP, 4 runs (98 to 103 atoms): 379 to 699 s each on 16 vCPUs (AMD EPYC, Intel Xeon).", "r²SCAN+rVV10 elastic constants in VASP, 6 runs (98 to 103 atoms): 739 to 949 s each on 16 vCPUs (AMD EPYC, Intel Xeon).", "HSE06 levels in VASP, 4 runs (98 to 103 atoms): 91 to 173 s each on 16 vCPUs (AMD EPYC, Intel Xeon).", "r²SCAN optical spectrum in VASP, 4 runs (98 to 103 atoms): 321 to 542 s each on 16 vCPUs (AMD EPYC, Intel Xeon).", "r²SCAN response to a field in VASP (again, by damped steps, as the Born charges had missed their sum rule), 2 runs (98 atoms): 947 to 1,131 s each on 16 vCPUs (AMD EPYC, Intel Xeon)."]}